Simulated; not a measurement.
{"material": "Pnma PtSi(100) on Fm-3m Fe₃Si(111)", "family": "joints between two conductors", "design": {"substrate": "Fe3Si", "film": "PtSi", "fit": 1}, "method": "One abrupt interface between two stoichiometric slabs in vacuum, at 0 K, with the film strained to the substrate. Indices are on the axes of each space group's standard setting. Each crystal was relaxed beforehand in r²SCAN+rVV10 in VASP. The learned potential PET-MAD ranked its faces and endings, and with D3 chose the arrangement, and but for magnetic metals and some other magnets set the film's thinning and inner displacements and each slab's far face, which DFT holds as they are. r²SCAN+rVV10 in our DFT code (PAW, 480 eV, dipole correction) relaxed up to 6 Å on each side of the interface, and the same atoms of each slab alone, for up to three pairs of endings. The values are those of the pair with the highest work of separation less the cost of its two cuts, which is the potential's less what the bare slabs gain in DFT.", "check_against_measurements": {"summary": "The works were compared with published values for 30 pairs. The 6 pairs of solid elements, whose values rest on estimated surface energies, were 0.27 J/m² off (root mean square), but the 24 of a metal on a carbide, nitride or boride, mostly measured as liquid drops and then raised by 28% (the median by which the solid metals' calculated surface energies exceed their liquids' measured surface tensions), were 1.3 J/m² too high on average, and their differences hardly beat predicting none (1.15 against 1.26 J/m²). The work functions of 41 faces, nearly all of elements, were 0.31 eV off, and 0.11 eV too low on average. Works between other compounds, and the distance, are unchecked. About a fifth of the library was added after this comparison: most of its magnets, ordered alloys and semimetals, every crystal of over 24 atoms, and those with Pr, Nd or a noble gas.", "properties": {"work of separation": {"bar": "missed, with an error in a change of 1.18 J/m², against a bar of 0.45 and 1.44 for predicting no change", "least_change_taken_as_resolved": "1.45 J/m²"}, "contact potential": {"bar": "missed, with an error in a change of 0.41 eV, against a bar of 0.30 and 0.82 for predicting no change", "least_change_taken_as_resolved": "0.45 eV"}}}, "warnings": ["r²SCAN often makes a magnetic metal's moments too large, as it may Fe₃Si's.", "Nothing tests how far the two crystals would react in time, or whether this interface could be grown. Other faces, endings or oxygen contents can give very different values."], "caution": "Some of these results are doubtful; see the notes after them.", "substrate": {"formula": "Fe3Si", "space_group": "Fm-3m", "lattice_lengths_A": [5.609, 5.609, 5.609], "face": "(111)", "cells_in_the_ending": 1, "outer_planes_before_relaxing": "Fe, Fe at 0.8 Å, Fe at 1.6 Å, Si at 2.4 Å", "on_the_relaxed_bare_face": "each element's outermost atom lies at a depth of 0.0 Å for Fe and 2.5 Å for Si", "bare_work_function_eV": 3.86}, "film": {"formula": "PtSi", "space_group": "Pnma", "lattice_lengths_A": [5.611, 3.606, 5.932], "face": "(100)", "cells_in_the_ending": 1, "outer_planes_before_relaxing": "Si, Pt₂ at 1.0 Å, Si at 2.0 Å, Si at 2.8 Å", "on_the_relaxed_bare_face": "each element's outermost atom lies at a depth of 0.0 Å for Si and 0.9 Å for Pt", "note": "The lattice lengths are the unstrained crystal's, and the bare levels the strained film's.", "bare_work_function_eV": 5.12}, "fit": "2 cells of PtSi(100) on 3 of Fe₃Si(111), with [01-1] along [1-21], in 40.9 Å² and 88 atoms; the film is strained by +0.3% and −4.8% in the plane and +3.0% along its normal", "values": {"work_of_separation_J_per_m2": 4.56, "shortest_distance_across_A": 2.28, "contact_potential_eV": 1.26}, "standard_errors": {}, "definitions": {"work_of_separation_J_per_m2": "The energy to part the interface into two relaxed slabs, with the film still strained.", "shortest_distance_across_A": "The shortest distance between an atom of the substrate and one of the film.", "contact_potential_eV": "The film's work function less the substrate's, on the bare faces that join."}, "search": ["the learned potential PET-MAD, with D3's dispersion, relaxed 30 placings of 3 pairs of endings, and has a work of separation of 5.30 J/m² for this one", "Fe₃Si ends, before relaxing and in one cell of its face, in Fe, Fe at 0.8 Å, Fe at 1.6 Å, Si at 2.4 Å", "PtSi ends, before relaxing and in one cell of its face, in Si, Pt₂ at 1.0 Å, Si at 2.0 Å, Si at 2.8 Å", "the potential has no spin, and was given Cr in place of Fe", "in the search, magnetic Fe₃Si kept its bulk's structure throughout"], "other_endings": ["in the same DFT with Fe₃Si ending in Fe, Fe at 0.8 Å, Si at 1.6 Å, Fe at 2.4 Å, which ranks 0.92 J/m² behind: contact potential +0.72 eV and work of separation 3.82 J/m², with a bare work function of 4.40 eV for Fe₃Si and Si–Fe nearest across (its joined cell's furthest atom, of Si, moved 0.74 Å)"], "bonding": "shortest distance across 2.28 Å (Si–Fe, the film's atom first); contacts within 1.17 times their covalent radii and 0.7 Å of both atoms' shortest: Si–Fe 36.7 per nm² at 2.28–2.78 Å, Pt–Fe 24.5 per nm² at 2.50–3.12 Å", "magnetism": ["bulk Fe₃Si is ferromagnetic, with 2.1 to 2.6 µB on Fe and 6.5 µB for each formula unit, which came lowest from 10 collinear starts in VASP's r²SCAN before it was relaxed, by 89 meV for each magnetic atom; longer and non-collinear orders weren't tried, and the real crystal's may differ", "in our DFT code's spheres, which differ from VASP's, its magnetic atoms nearest the interface have 2.6 to 2.8 µB on Fe, against 2.6 to 3.2 µB on Fe at the bare face; inside the slab they have 2.1 µB on Fe", "with spins started as in the bulk, the joined cell has 82.1 µB, and its parts 84.1"], "moments_of_the_structures_atoms_bohr_magnetons": [-0.15, 2.33, 2.7, 2.15, -0.09, 2.17, 2.64, 2.13, -0.09, 2.04, 2.63, 2.12, -0.07, 1.93, 2.77, 2.64, -0.15, 2.34, 2.7, 2.14, -0.09, 2.16, 2.64, 2.14, -0.09, 2.12, 2.64, 2.01, -0.07, 1.98, 2.77, 2.79, -0.15, 2.34, 2.7, 2.15, -0.09, 2.16, 2.64, 2.14, -0.09, 2.12, 2.68, 2.08, -0.08, 2.68, 2.73, 2.83, 0.0, -0.0, -0.0, 0.0, -0.0, -0.0, 0.0, 0.0, -0.0, 0.0, 0.0, 0.0, 0.0, 0.0, 0.01, 0.0, -0.01, 0.08, 0.04, -0.04, 0.0, 0.0, -0.0, 0.0, -0.0, 0.0, -0.0, 0.0, -0.0, 0.0, -0.0, 0.0, -0.0, 0.01, 0.01, 0.01, 0.0, 0.03, 0.07, -0.05], "structure": {"cell_A": [[0.0, 6.869, 0.0], [-5.949, -3.434, 0.0], [0.0, 0.0, 40.32]], "symbols": "Si Fe Fe Fe Si Fe Fe Fe Si Fe Fe Fe Si Fe Fe Fe Si Fe Fe Fe Si Fe Fe Fe Si Fe Fe Fe Si Fe Fe Fe Si Fe Fe Fe Si Fe Fe Fe Si Fe Fe Fe Si Fe Fe Fe Si Pt Pt Si Si Pt Pt Si Si Pt Pt Si Si Pt Pt Si Si Pt Pt Si Si Pt Pt Si Si Pt Pt Si Si Pt Pt Si Si Pt Pt Si Si Pt Pt Si", "substrate_atoms": 48, "positions_from_the_learned_potential_A": [[-1.98, 1.14, 6.84], [-3.97, 2.29, 7.65], [-3.97, 0.0, 8.46], [-1.98, 1.14, 9.27], [-3.97, 2.29, 10.08], [-3.97, 0.0, 10.89], [-1.98, 1.14, 11.7], [-3.97, 2.29, 12.51], [-3.97, 0.0, 13.32], [-1.98, 1.14, 14.13], [-3.97, 2.29, 14.94], [-3.97, 0.0, 15.75], [-1.98, 1.14, 16.56], [-3.97, 2.29, 17.37], [-3.97, -0.0, 18.18], [-1.98, 1.14, 18.99], [-3.97, -2.29, 6.84], [-5.95, -1.14, 7.65], [-0.0, 0.0, 8.46], [-3.97, -2.29, 9.27], [-5.95, -1.14, 10.08], [-0.0, 0.0, 10.89], [-3.97, -2.29, 11.7], [-5.95, -1.14, 12.51], [-0.0, 0.0, 13.32], [-3.97, -2.29, 14.13], [0.0, 2.29, 14.94], [-0.0, 0.0, 15.75], [-3.97, -2.29, 16.56], [0.0, 2.29, 17.37], [0.0, 0.0, 18.18], [-3.97, -2.29, 18.99], [-0.0, 4.58, 6.84], [-1.98, 5.72, 7.65], [-1.98, 3.43, 8.46], [-0.0, 4.58, 9.27], [-1.98, 5.72, 10.08], [-1.98, 3.43, 10.89], [-5.95, 1.14, 11.7], [-1.98, 5.72, 12.51], [-1.98, 3.43, 13.32], [-5.95, 1.14, 14.13], [-1.98, -1.14, 14.94], [-1.98, 3.43, 15.75], [-5.95, 1.14, 16.56], [-1.98, -1.14, 17.37], [-1.98, 3.43, 18.18], [-5.95, 1.14, 18.99], [-3.78, -1.49, 33.48], [-1.61, 5.71, 32.59], [-1.89, 1.78, 32.47], [-5.7, -1.37, 31.57], [-2.74, 0.3, 30.75], [-1.95, 5.11, 29.67], [-1.61, 2.26, 29.58], [-0.82, 0.2, 28.67], [-3.77, -1.48, 27.8], [-1.59, 5.71, 26.81], [-1.93, 1.7, 26.73], [-5.7, -1.41, 25.75], [-2.68, 0.28, 24.92], [-1.83, 5.12, 23.91], [-1.56, 2.29, 24.0], [-0.84, 0.21, 22.94], [-3.94, -1.65, 21.62], [-2.06, 5.61, 20.14], [-1.99, 1.73, 21.36], [-0.01, 2.31, 19.76], [-0.8, 3.67, 33.48], [-4.58, 0.56, 32.59], [-4.87, 3.5, 32.47], [-2.72, 3.78, 31.57], [-5.72, 2.02, 30.75], [-4.93, -0.04, 29.67], [-4.59, 3.98, 29.58], [-3.8, 1.91, 28.67], [-0.8, 3.67, 27.8], [-4.57, 0.56, 26.81], [-4.9, 3.42, 26.73], [-2.73, 3.75, 25.75], [-5.64, 2.07, 24.88], [-4.83, -0.02, 23.99], [-4.52, 4.03, 23.68], [-3.76, 1.93, 22.96], [-1.2, 4.02, 21.78], [-4.8, 0.56, 21.27], [-5.61, 3.52, 20.86], [-3.87, 2.31, 19.72]], "relaxed_positions_A": [[-1.98, 1.14, 6.84], [-3.97, 2.29, 7.65], [-3.97, 0.0, 8.46], [-1.98, 1.14, 9.27], [-3.97, 2.29, 10.08], [-3.97, 0.0, 10.89], [-1.98, 1.14, 11.7], [-3.97, 2.29, 12.51], [-3.97, 0.0, 13.32], [-1.98, 1.15, 14.11], [-3.96, 2.28, 14.91], [-3.96, -0.02, 15.79], [-1.97, 1.17, 16.49], [-3.95, 2.27, 17.3], [-4.16, 0.09, 18.21], [-1.97, 0.83, 18.91], [-3.97, -2.29, 6.84], [-5.95, -1.14, 7.65], [0.0, 0.0, 8.46], [-3.97, -2.29, 9.27], [-5.95, -1.14, 10.08], [0.0, 0.0, 10.89], [-3.97, -2.29, 11.7], [-5.95, -1.14, 12.51], [0.0, 0.0, 13.32], [-3.97, -2.29, 14.13], [-0.0, 2.29, 14.93], [-0.01, -0.02, 15.74], [-4.0, -2.3, 16.55], [-0.02, 2.3, 17.36], [0.16, 0.07, 18.11], [-3.7, -2.11, 19.13], [0.0, 4.58, 6.84], [-1.98, 5.72, 7.65], [-1.98, 3.43, 8.46], [0.0, 4.58, 9.27], [-1.98, 5.72, 10.08], [-1.98, 3.43, 10.89], [-5.95, 1.14, 11.7], [-1.98, 5.72, 12.51], [-1.98, 3.43, 13.32], [-5.95, 1.14, 14.12], [-1.99, -1.14, 14.93], [-1.99, 3.47, 15.76], [-5.95, 1.15, 16.54], [-2.01, -1.15, 17.51], [-2.0, 3.3, 18.17], [-6.27, 1.36, 19.09], [-3.99, -1.42, 33.4], [-1.82, 5.77, 32.52], [-2.11, 1.85, 32.39], [-5.91, -1.3, 31.5], [-2.96, 0.37, 30.68], [-2.17, 5.18, 29.59], [-1.83, 2.33, 29.5], [-1.04, 0.26, 28.6], [-3.99, -1.42, 27.72], [-1.81, 5.78, 26.73], [-2.15, 1.77, 26.66], [-5.92, -1.34, 25.67], [-2.9, 0.35, 24.85], [-2.07, 5.18, 23.84], [-1.75, 2.34, 23.89], [-1.02, 0.26, 22.79], [-4.09, -1.58, 21.83], [-2.04, 5.81, 20.91], [-2.09, 1.84, 21.2], [-0.08, 2.33, 19.69], [-1.02, 3.73, 33.4], [-4.8, 0.62, 32.52], [-5.08, 3.57, 32.39], [-2.94, 3.85, 31.5], [-5.93, 2.09, 30.68], [-5.14, 0.03, 29.59], [-4.8, 4.05, 29.5], [-4.01, 1.98, 28.6], [-1.01, 3.73, 27.72], [-4.78, 0.63, 26.73], [-5.12, 3.48, 26.66], [-2.94, 3.81, 25.67], [-5.89, 2.09, 24.85], [-5.06, 0.05, 23.87], [-4.75, 4.05, 23.77], [-3.94, 2.02, 22.86], [-1.1, 3.87, 21.86], [-4.77, 0.6, 21.11], [-5.51, 3.64, 20.79], [-3.88, 2.33, 19.58]], "largest_force_eV_per_A": 0.058}, "notes_on_the_results": {"warnings": ["The joined cell has rearranged, moving an atom of Si in PtSi by 1.8 Å, and another search could end elsewhere."]}, "run_times": ["structure search with the learned potential PET-MAD and D3 (88 atoms): 171 s on 16 vCPUs (AMD EPYC).", "r²SCAN+rVV10 relaxation of a slab in our DFT code, 5 runs (40 to 88 atoms): 142 to 3,730 s each on 16 vCPUs (AMD EPYC).", "r²SCAN+rVV10 single point of a slab in our DFT code, 2 runs (88 atoms): 348 to 852 s each on 60 vCPUs (Intel Xeon).", "r²SCAN+rVV10 single point of a slab in our DFT code, 3 runs (40 to 48 atoms): 48 to 484 s each on 16 vCPUs (AMD EPYC, Intel Xeon)."]}